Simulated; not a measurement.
{"formula": "V", "space_group": "Im-3m", "property": "relaxed structure and ground state", "method": {"name": "PBE", "program": "dft", "in_general": "The crystal is relaxed with density functional theory in a plane-wave PAW code, using PBE, a GGA functional, with spin. DFT starts from a learned potential's guess (PET-MAD or PET-OMat) where that lies near the starting structure, and from the starting structure too where the guess goes far. A few collinear magnetic orders are tried wherever a moment survives, and the relaxation keeps the starting symmetry unless such an order lowers it. All this is at 0 K, for perfectly ordered crystals, without zero-point energy, spin–orbit coupling, a Hubbard U or long-range dispersion forces."}, "values": {"volume_Å3_per_atom": 13.45, "density_g_per_cm3": 6.29, "formation_energy_eV_per_atom": 0.0, "band_gap_eV": 0.0, "magnetic_order": "none"}, "structure": {"cell": {"a": 2.996}, "sites": [["V", "2a", 0, 0, 0]], "relaxed_in": "PBE", "starting_structure": "a measured one from the Crystallography Open Database", "before_relaxation": {"space_group": "Im-3m", "cell": {"a": 3.026}, "sites": [["V", "2a", 0, 0, 0]]}}, "measured": ["Measured at 300 K: a = 3.026 Å (Evans et al., Inorganic Chemistry, 2009; COD 4302557). The relaxed volume is 2.9% smaller."], "notes_on_the_results": {"notes": ["Relaxed V: space group Im-3m, 1 atom in the primitive cell, 13.45 Å³ per atom, 6.29 g/cm³", "Neighbours: V has 14 V (8 at 2.59 and 6 at 3.00 Å).", "Formation energy: 0.000 eV per atom, from bcc V (space group Im-3m).", "Magnetism: no moments. No lower state came from starting with parallel or opposed spins. The first, coarse run had moments, which died in the relaxation.", "Band gap (PBE): none, so it is a metal. The density of states at the Fermi level, averaged over about 0.1 eV, is 1.80 per eV per atom."]}, "run_times": {"this_calculation": ["PBE single point, 5 runs: from 1 s (1 atom, 16×16×16 k-mesh, spin-polarised, light settings) to 4 s (2 atoms, 2,048 k-points, spin-polarised, light settings) on 4 vCPUs (AMD EPYC), summing to 9 s.", "PBE relaxation, 3 runs (1 atom): from 3 s (25×25×25 k-mesh, 3 steps) to 9 s (19×19×19 k-mesh, spin-polarised, 4 steps) on 4 vCPUs (AMD EPYC), summing to 16 s.", "PBE single point with band energies (1 atom, 15×15×15 k-mesh, bands at 467 k-points): 1 s on 4 vCPUs (AMD EPYC).", "Together these used 1.7 vCPU-minutes."]}}